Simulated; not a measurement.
{"formula": "Mg3Hg", "space_group": "P6_3/mmc", "property": "plasma frequency and Fermi velocity", "method": {"name": "r²SCAN", "program": "The DFT code and BoltzTraP2 26.3.1", "known_error": "In our tests on 28 metals, its plasma frequencies missed the measured ones by 13% in the median and were mostly too high, most of all in the magnets Fe and FeSn, at 1.7 and 2.6 times the measured."}, "notes": ["BoltzTraP2 interpolated the bands from 600 irreducible k-points. The sums over the Fermi surface are at 300 K, without spin–orbit coupling. The plasma frequency is Drude's, unscreened. All electrons are taken to have one mean free path λ, which isn't calculated. Correlations that make electrons heavier are left out."], "caution": "The crystal's structure or ground state is in some doubt; see the notes after the results.", "values": {"plasma_frequency_eV": 4.59, "rms_fermi_velocity_1e5_m_per_s": 8.1, "resistivity_times_mean_free_path_1e-16_ohm_m2": 20.3, "lowest_plasma_frequency_eV": 3.92, "highest_plasma_frequency_eV": 4.89, "resistivity_times_mean_free_path_along_best_axis_1e-16_ohm_m2": 17.9, "resistivity_times_mean_free_path_along_worst_axis_1e-16_ohm_m2": 27.6}, "structure": {"cell": {"a": 4.82, "c": 8.598}, "sites": [["Mg", "2b", 0, 0, 0.25], ["Mg", "4f", "1/3", "2/3", 0.5781], ["Hg", "2c", "1/3", "2/3", 0.25]], "relaxed_in": "r²SCAN", "starting_structure": "a calculated one from the Materials Project"}, "ground_state": {"method": "r²SCAN", "program": "dft", "energy_above_hull_meV_per_atom": 28, "magnetic_order": "none"}, "notes_on_the_results": {"notes": ["The plasma frequency is 4.89 eV in the ab plane and 3.92 along c, with a root mean square of 4.59. On their own k-mesh, these sums have 0.27 states per eV and atom at the Fermi level.", "The resistivity times λ is 17.9 × 10⁻¹⁶ Ω m² in the ab plane and 27.6 along c, with a harmonic mean of 20.3.", "The remaining notes are on the crystal's structure and ground state.", "Another structure of this formula, one from the Materials Project in space group P6_3/mmc too but with its atoms arranged differently, lies 14 meV per atom below the crystal."]}, "run_times": {"this_property": ["r²SCAN single point with band energies, 2 runs (8 atoms, 320 k-points): 15 s (bands at 120 k-points) and 20 s (bands at 56 k-points) on 4 vCPUs (AMD EPYC).", "r²SCAN single point with band energies, 5 runs (8 atoms, 320 k-points): from 8 s (bands at 240 k-points) to 12 s (bands at 600 k-points) on 16 vCPUs (AMD EPYC), summing to 51 s.", "BoltzTraP2, band interpolation and Boltzmann transport, 4 runs (8 atoms, 7 bands): from 11 s (240 irreducible k-points) to 17 s (600 irreducible k-points) on 4 vCPUs (AMD EPYC), summing to 52 s.", "Together these used 19 vCPU-minutes."]}}